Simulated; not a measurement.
{"formula": "Zr2TiAl3", "space_group": "P6_3/mmc", "property": "magnetic ground state among collinear orders", "method": {"name": "r²SCAN", "program": "dft", "known_error": "On metals with no moment on V to Ni or in an f shell in our tests, it told rightly whether a magnet has a net moment or is an antiferromagnet in 4 of 7, gave moments to 7 of 18 that have no magnetic order, and made weak magnets' moments several times too large. Its competing phases and elements may have used one too. Put on one zero, their energies agreed within 0.13 meV per atom in nine of ten, but about one magnetic run in fifty ended in another state."}, "notes": ["The moments are spins alone, and a site's is that within a sphere whose radius is about 0.4 of its atom's shortest bond.", "The polarisation is averaged over about 0.1 eV.", "r²SCAN can give a metal moments that are too large, or that the real one lacks, and can choose the wrong order."], "caution": "Some of these results are doubtful; see the notes after them.", "structure": {"cell": {"a": 5.413, "c": 8.715}, "sites": [["Zr", "4f", "1/3", "2/3", 0.0534], ["Ti", "2a", 0, 0, 0], ["Al", "6h", 0.8287, 0.6574, 0.25]], "relaxed_in": "r²SCAN", "starting_structure": "a calculated one from the Alexandria database"}, "values": {"magnetic_order": "ferromagnetic", "kind_of_order_is_decided_in_this_method": true, "net_moment_μB_per_formula_unit": 0.83, "magnetisation_T": 0.088, "site_moments_μB": {"Ti": 0.55}, "spin_polarisation_at_fermi_level_percent": 31, "list_of_orders": [{"order": "parallel spins", "energy_meV_per_magnetic_atom": 0}, {"order": "spins opposed in none of the Ti–Ti pairs at 4.36 Å and 2/3 at 5.41 Å (0.4 μB on Ti)", "energy_meV_per_magnetic_atom": 8.0}, {"order": "spins opposed in half of the Ti–Ti pairs at 4.36 Å and 2/3 at 5.41 Å (0.3 μB on Ti)", "energy_meV_per_magnetic_atom": 10.4}, {"order": "spins opposed in half of the Ti–Ti pairs at 4.36 Å and none at 5.41 Å (0.3 μB on Ti)", "energy_meV_per_magnetic_atom": 10.6}]}, "ground_state": {"method": "r²SCAN", "program": "dft", "energy_above_hull_meV_per_atom": 33}, "notes_on_the_results": {"notes": ["By their coarse meshes of k-points, the list's energies can be several meV off.", "This is the lowest state found from seven collinear starts. The list's distances and energies, per Ti, are from rougher runs with fewer k-points, on the structure relaxed from parallel spins. With the two compared states relaxed and with the full k-points, the best other state lies 8.2 meV per Ti higher. The list leaves out the state without moments, which lies at +12.5."]}}